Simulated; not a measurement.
{"formula": "Ti3Pd2Zn2", "space_group": "R-3m", "property": "plasma frequency and Fermi velocity", "method": {"name": "r²SCAN", "program": "The DFT code and BoltzTraP2 26.3.1", "known_error": "In our tests on 28 metals, its plasma frequencies missed the measured ones by 13% in the median and were mostly too high, most of all in the magnets Fe and FeSn, at 1.7 and 2.6 times the measured."}, "notes": ["BoltzTraP2 interpolated the bands from 2032 irreducible k-points. The sums over the Fermi surface are at 300 K, without spin–orbit coupling, averaged over magnetic domains. The plasma frequency is Drude's, unscreened. All electrons are taken to have one mean free path λ, which isn't calculated. Correlations that make electrons heavier are left out.", "These are the figures of the magnetic order that is given, and can change much with that order."], "caution": "The crystal's structure or ground state is in some doubt; see the notes after the results.", "values": {"plasma_frequency_eV": 2.31, "rms_fermi_velocity_1e5_m_per_s": 2.29, "resistivity_times_mean_free_path_1e-16_ohm_m2": 23.7, "lowest_plasma_frequency_eV": 2.18, "highest_plasma_frequency_eV": 2.55, "resistivity_times_mean_free_path_along_best_axis_1e-16_ohm_m2": 22.6, "resistivity_times_mean_free_path_along_worst_axis_1e-16_ohm_m2": 24.3}, "structure": {"cell": {"a": 4.395, "c": 18.855}, "sites": [["Ti", "3a", 0, 0, 0], ["Ti", "6c", 0, 0, 0.1347], ["Pd", "6c", 0, 0, 0.424], ["Zn", "6c", 0, 0, 0.2801]], "relaxed_in": "r²SCAN", "starting_structure": "a calculated one from the Alexandria database"}, "ground_state": {"method": "r²SCAN", "program": "dft", "energy_above_hull_meV_per_atom": 70, "magnetic_order": "antiferromagnetic"}, "notes_on_the_results": {"notes": ["The plasma frequency is 2.18 eV in the ab plane and 2.55 along c, with a root mean square of 2.31. On their own k-mesh, these sums have 0.58 states per eV and atom at the Fermi level.", "The resistivity times λ is 24.3 × 10⁻¹⁶ Ω m² in the ab plane and 22.6 along c, with a harmonic mean of 23.7.", "The remaining notes are on the crystal's structure and ground state.", "Only some starts reach its moments, and DFT often gives such a metal moments that the real one lacks, so this one's may not be real.", "In its magnetic order, a distortion strains the crystal by up to 0.4% and shifts atoms by up to 0.02 Å, which is averaged out in the structure that is given."]}, "run_times": {"this_property": ["r²SCAN single point with band energies, 11 runs (14 atoms, 432 k-points, spin-polarised): from 39 s to 77 s (both of those: bands at 508 k-points) on 16 vCPUs (AMD EPYC), summing to 11 min.", "BoltzTraP2, band interpolation and Boltzmann transport, 4 runs (14 atoms, 16 bands): from 3 s (110 irreducible k-points) to 24 s (2,032 irreducible k-points) on 4 vCPUs (AMD EPYC), summing to 36 s.", "Together these used 2.9 vCPU-hours."]}}